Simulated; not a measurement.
{"film": "amorphous Al₃O₃N", "guest": "Tl", "method": "Plane-wave PAW DFT in our DFT code, at Γ, in fixed periodic cells with one added atom of the guest. Many starts were proposed by a learned potential, and r²SCAN found every structure here, with a cutoff of 330 eV, coarse grids and a held total spin. Energies are single points at those structures, with a free spin and the program's search for lower electronic states, in r²SCAN, r²SCAN+rVV10 and PBEsol at 570 eV, and in HSE06 and DD-PBE0 at 510 eV. (The cutoffs are smooth, and the program's warnings quote their upper ends, 10% higher.) Another method may prefer another site, spin or path than r²SCAN's. DD-PBE0 is PBE0 with 1/ε∞ of exact exchange, here 0.31. A full shell with a wide gap was tested for a magnetic state only in r²SCAN. There is no spin–orbit coupling, and no thermal or zero-point term. A cell's highest filled and lowest empty Kohn–Sham levels are given where they lie at the guest, shifted for its images, which can put them outside the gap.", "cells": "The film is modelled by 6 periodic cells, with no surface, which were chosen from 12 for a low energy and a wide gap. First the learned potential PET-MAD-S 1.6 quenched them from the melt at a median rate of about 60 K/ps, with springs to keep hot anions from pairing. r²SCAN, in an earlier build of our DFT code, then aged each by keeping whichever of over 100 local disturbances lowered it, and r²SCAN+rVV10 relaxed it to zero stress. This record uses 2 of them.", "check_against_measurements": "We found no measured energy of solution or charge level to check these against. Ten ions' bonds in silica, two silicate glasses and As₂Se₃ were a mean of 3.7% from those in X-ray absorption, and mostly too long, which missed our mark of 3%. The measured ions have compensating charges nearby, which these lack, and six are in a glass of another composition.", "known_errors": "Cells scatter by a median 0.14 eV, and in 10 trials another seed's first search moved the stablest energy by a mean of 0.15 eV (each about 6% of a typical one), and at worst by 0.65 eV. In cells four times as large, 9 energies at charge +1 moved by a mean of 0.02 eV (about 1%), 16 at +2 by 0.10 eV (2%), and 10 at higher charges by 0.25 eV (5%), and at worst by 0.53 eV. About a tenth of charged sites have a potential that is centred away from the guest, and can be further off. VASP's r²SCAN, at the same structures, differed from 21 energies of solution by a mean of 0.04 eV (1.5%). A search twice as hard found a site over 0.1 eV lower for 16 of 81 charges, and ended that much higher for 3. Real films have rarer and deeper sites, and other defects, than a few small cells do, and their density may differ.", "film_alone": {"atoms_in_a_cell": {"Al": 48, "N": 16, "O": 48}, "density_g_per_cm3": 3.19, "r²SCAN_permittivity_at_Γ_as_a_median_of_three_cells": {"static": 8.93, "optical": 3.19}, "gap_at_Γ_eV": {"r²SCAN": 3.8, "r²SCAN+rVV10": 3.74, "PBEsol": 3.14, "HSE06": 4.7, "DD-PBE0": 5.99}}, "definitions": "An energy of solution is that of moving one atom from its own crystal (hcp Tl, relaxed in each semilocal method on a dense mesh), or from the vacuum, to the lowest site found in a cell. Any electrons go to or from the middle of that method's gap. A real contact sets another Fermi level, and each eV higher adds the charge × 1 eV, so a negative energy needn't mean that the metal dissolves. A charge is the whole cell's, and needn't be the guest's oxidation state. Its images are corrected by Kumagai and Oba's scheme. Charges from 0 to +3 were tried. A learned potential relaxed over 100 starts in a cell, in its voids and its bonds, and at each charge r²SCAN relaxed the lowest few and some others. In cell 2 r²SCAN also started from low sites found there for In. The guest replaces no atom, so a slow reaction with the film could end lower. A charge has values only if r²SCAN leaves no loose electron, hole or spin in the film in at least half of the cells, though the film's own bonds may take up or give a pair of electrons. A level under 0 or over the gap lies in a band. Two of the film's atoms count as bonded up to 0.33 Å over their covalent radii's sum, unless both are Si, Ge, B or P and they share two or more N, O or C neighbours. A bond is listed as broken or made only if their distance also changes by over 0.5 Å, and a metal's contacts with metals, Si or Ge aren't listed.", "stablest_charge_at_mid-gap": {"r²SCAN": "+1", "r²SCAN+rVV10": "+1", "PBEsol": "+1", "HSE06": "+1", "DD-PBE0": "+1"}, "its_mean_energy_of_solution_eV": {"from_its_crystal": {"r²SCAN": 1.59, "r²SCAN+rVV10": 1.33, "PBEsol": 1.31}, "from_the_free_atom": {"r²SCAN": -0.49, "r²SCAN+rVV10": -1.02, "PBEsol": -1.08, "HSE06": -0.35, "DD-PBE0": -0.46}}, "references'_moments_μB": {"the_free_atom": 1.0}, "mean_charge_levels_over_the_valence_edge_eV": {"r²SCAN": {"+3/+1": 0.46, "+1/0": 3.73}, "r²SCAN+rVV10": {"+3/+1": 0.46, "+1/0": 3.7}, "PBEsol": {"+3/+1": 0.35, "+1/0": 3.33}, "HSE06": {"+3/+1": 1.2, "+1/0": 4.49}, "DD-PBE0": {"+3/+1": 1.93, "+1/0": 5.28}}, "methods_agree_on": {"the_stablest_charge": true, "the_sign_from_its_crystal": true, "the_sign_from_the_free_atom": true}, "by_charge": {"0": {"mean_from_its_crystal_eV": {"r²SCAN": 3.42, "r²SCAN+rVV10": 3.16, "PBEsol": 3.06}, "mean_from_the_free_atom_eV": {"r²SCAN": 1.34, "r²SCAN+rVV10": 0.81, "PBEsol": 0.68, "HSE06": 1.79, "DD-PBE0": 1.82}, "r²SCAN_lowest_sites": {"cell 1": {"from_its_crystal_eV": 3.45, "film's_bonds_changed": {"broken": {"Al–N": 5, "Al–O": 6}, "made": {"Al–N": 4, "Al–O": 5}}, "neighbours_Å": "O 2.50, Al 3.06, Al 3.15", "guest's_Bader_charge_e": 0.62, "cell's_moment_μB": 1.0, "guest's_Hirshfeld_moment_μB": 0.02, "atoms_within_3.6_Å_of_the_guest_xyz": "O -0.47 -0.35 2.43; O 1.17 -2.27 0.98; N -2.59 0.60 -1.04; N 2.47 1.23 -0.84; Al 1.19 0.05 2.75; N -1.48 -2.52 -0.66; Al 1.53 1.28 -2.32; O -0.11 2.14 -2.27; Al -2.38 -1.23 -1.65; Al 0.18 -3.15 -0.14; Al -2.74 1.73 0.48; O 2.76 -0.06 1.79; Al 3.37 0.06 0.12; O 1.48 -0.41 -3.04; O 3.01 -1.58 -0.70; Al -1.92 1.76 -2.33; O 1.05 1.81 2.84; Al -1.87 0.50 2.99; O -3.11 0.42 1.73"}, "cell 2": {"from_its_crystal_eV": 3.4, "film's_bonds_changed": {"broken": {"Al–O": 6, "Al–N": 1}, "made": {"Al–O": 6}}, "neighbours_Å": "O 2.42, N 2.63, O 2.69, Al 2.76, Al 2.89", "guest's_Bader_charge_e": 0.04, "cell's_moment_μB": 1.0, "guest's_Hirshfeld_moment_μB": 0.36, "highest_filled_level": {"over_the_film's_valence_edge_eV": 2.72, "share_on_the_guest": 0.34}, "lowest_empty_level": {"over_the_film's_valence_edge_eV": 3.97, "share_on_the_guest": 0.32}, "atoms_within_3.6_Å_of_the_guest_xyz": "O -2.23 -0.58 0.75; N 1.13 -1.68 -1.68; O 1.39 2.30 0.10; Al 1.41 -1.08 2.11; Al 0.79 -0.22 -2.77; N 0.45 1.59 -2.43; Al -1.78 -0.63 2.43; O -1.06 2.51 1.60; Al 2.50 1.55 1.23; Al -0.11 -2.93 -1.36; O -0.13 -0.87 3.14; O 1.25 1.66 2.51; Al -1.17 2.38 -1.94; Al -2.82 -1.78 -0.42; N 3.04 -0.20 1.41; Al 1.91 2.36 -1.59; O -1.75 -2.29 -1.88; Al 0.15 3.40 0.67"}}}, "+1": {"mean_from_its_crystal_eV": {"r²SCAN": 1.59, "r²SCAN+rVV10": 1.33, "PBEsol": 1.31}, "mean_from_the_free_atom_eV": {"r²SCAN": -0.49, "r²SCAN+rVV10": -1.02, "PBEsol": -1.08, "HSE06": -0.35, "DD-PBE0": -0.46}, "r²SCAN_lowest_sites": {"cell 1": {"from_its_crystal_eV": 1.33, "charge_correction_in_that_eV": 0.02, "film's_bonds_changed": {"broken": {"Al–N": 5, "Al–O": 6}, "made": {"Al–N": 4, "Al–O": 5}}, "neighbours_Å": "O 2.51, Al 3.06, Al 3.16", "guest's_Bader_charge_e": 0.64, "cell's_moment_μB": 0, "atoms_within_3.6_Å_of_the_guest_xyz": "O -0.46 -0.36 2.44; O 1.17 -2.27 0.97; N -2.59 0.59 -1.04; N 2.47 1.22 -0.85; Al 1.19 0.04 2.74; N -1.48 -2.52 -0.66; Al 1.53 1.27 -2.33; O -0.11 2.13 -2.28; Al -2.38 -1.24 -1.67; Al 0.18 -3.15 -0.15; Al -2.74 1.72 0.47; O 2.76 -0.07 1.78; Al 3.37 0.05 0.11; O 1.48 -0.42 -3.05; O 3.02 -1.59 -0.71; Al -1.92 1.75 -2.33; O 1.06 1.81 2.84; Al -1.87 0.49 2.98; O -3.11 0.41 1.72"}, "cell 2": {"from_its_crystal_eV": 1.85, "charge_correction_in_that_eV": 0.22, "film's_bonds_changed": {"broken": {"Al–N": 1, "Al–O": 2}, "made": {"Al–O": 5, "Al–N": 1}}, "neighbours_Å": "O 2.54, N 2.73, Al 2.96, Al 2.97", "guest's_Bader_charge_e": 0.67, "cell's_moment_μB": 0, "highest_filled_level": {"over_the_film's_valence_edge_eV": -0.32, "share_on_the_guest": 0.24}, "atoms_within_3.6_Å_of_the_guest_xyz": "O -0.15 0.29 -2.52; N 0.31 2.59 0.83; O 2.68 -0.60 0.07; O -1.97 1.77 -0.91; O -1.68 -1.78 1.42; O 1.07 -1.97 1.82; Al -1.82 0.60 -2.21; Al -0.05 -2.86 0.77; Al -0.02 1.70 2.44; O -2.74 -0.56 -1.16; O 1.35 0.52 2.69; O -1.67 1.03 2.39; O 1.51 -1.85 -2.14; Al 2.53 -0.62 1.94; Al -2.51 -2.10 -0.18; Al -0.83 3.17 -0.65; Al 1.40 -0.30 -3.02; N -1.05 -3.08 -0.80; Al 1.92 2.91 0.01; Al -2.27 -0.64 2.69; Al 2.66 -2.33 -0.60"}}}, "+2": {"mean_from_its_crystal_eV": {"r²SCAN": 3.4, "r²SCAN+rVV10": 3.09, "PBEsol": 2.92}, "mean_from_the_free_atom_eV": {"r²SCAN": 1.32, "r²SCAN+rVV10": 0.74, "PBEsol": 0.53, "HSE06": 1.35, "DD-PBE0": 1.21}, "r²SCAN_lowest_sites": {"cell 1": {"from_its_crystal_eV": 3.2, "charge_correction_in_that_eV": 0.44, "film's_bonds_changed": {"broken": {"Al–N": 5, "Al–O": 6}, "made": {"Al–N": 3, "Al–O": 5}}, "neighbours_Å": "O 2.39, O 2.58, N 2.75, Al 3.12", "guest's_Bader_charge_e": 0.77, "cell's_moment_μB": 1.0, "guest's_Hirshfeld_moment_μB": 0.13, "atoms_within_3.6_Å_of_the_guest_xyz": "O -0.45 -0.14 2.35; O 1.17 -2.11 0.91; N -1.45 -2.26 -0.61; N -2.55 0.77 -1.04; N 2.43 1.39 -0.84; Al 1.19 0.27 2.75; Al 0.18 -3.04 -0.18; Al -2.38 -1.06 -1.68; Al 1.45 1.45 -2.34; O -0.12 2.35 -2.26; O 2.75 0.15 1.78; Al -2.73 1.92 0.46; Al 3.37 0.20 0.14; O 1.46 -0.23 -3.04; O 3.01 -1.40 -0.72; Al -1.86 0.68 2.97; Al -1.92 1.96 -2.33; O -3.11 0.60 1.71"}, "cell 2": {"from_its_crystal_eV": 3.61, "charge_correction_in_that_eV": 0.7, "film's_bonds_changed": {"broken": {"Al–O": 6, "Al–N": 1}, "made": {"Al–O": 6}}, "neighbours_Å": "N 2.24, O 2.46, O 2.47, O 2.48, O 2.62, Al 2.75", "guest's_Bader_charge_e": 0.99, "cell's_moment_μB": 1.0, "guest's_Hirshfeld_moment_μB": 0.31, "highest_filled_level": {"over_the_film's_valence_edge_eV": 0.63, "share_on_the_guest": 0.32}, "lowest_empty_level": {"over_the_film's_valence_edge_eV": 1.36, "share_on_the_guest": 0.31}, "atoms_within_3.6_Å_of_the_guest_xyz": "N 0.74 -2.11 -0.02; O 1.82 0.01 1.65; O 1.29 1.22 -1.71; O -0.07 2.46 0.30; O -1.94 1.58 -0.79; Al -0.13 2.26 -1.56; Al 1.48 -1.72 1.65; O -0.24 -1.26 2.53; O -1.74 -0.65 -2.29; Al -2.89 0.04 -0.77; N -2.53 -1.71 0.09; Al 1.80 -2.16 -1.51; Al -1.87 -1.77 1.93; Al 1.57 1.58 2.36; Al -1.90 2.88 0.53; O 3.11 -0.92 -1.32; Al -1.89 -2.37 -1.78; O 0.74 -1.85 -2.94"}}}, "+3": {"mean_from_its_crystal_eV": {"r²SCAN": 4.48, "r²SCAN+rVV10": 4.15, "PBEsol": 3.76}, "mean_from_the_free_atom_eV": {"r²SCAN": 2.4, "r²SCAN+rVV10": 1.8, "PBEsol": 1.37, "HSE06": 1.95, "DD-PBE0": 1.67}, "r²SCAN_lowest_sites": {"cell 1": {"from_its_crystal_eV": 4.82, "charge_correction_in_that_eV": 1.24, "film's_bonds_changed": {"broken": {"Al–O": 6, "Al–N": 2}, "made": {"Al–O": 8}}, "neighbours_Å": "N 2.05, N 2.17, O 2.21, O 2.43, Al 3.10", "guest's_Bader_charge_e": 1.32, "cell's_moment_μB": 0, "lowest_empty_level": {"over_the_film's_valence_edge_eV": 2.15, "share_on_the_guest": 0.19}, "atoms_within_3.6_Å_of_the_guest_xyz": "N -0.90 -1.81 0.32; N 0.62 2.06 -0.25; O 2.03 -0.30 -0.83; O -1.99 0.13 -1.39; Al 1.94 1.36 -1.39; N 0.59 0.98 2.54; Al -1.99 -1.74 -1.30; Al 1.51 2.13 1.43; Al -1.20 1.66 2.32; N -2.48 0.38 1.83; Al -2.27 -1.44 1.58; O -0.61 -1.47 -2.72; Al -0.04 -2.78 1.69; Al -3.20 0.69 0.05; Al -1.04 3.10 -0.21; O 1.36 -1.96 2.29; O 1.31 1.19 -3.00"}, "cell 2": {"from_its_crystal_eV": 4.15, "charge_correction_in_that_eV": 1.58, "film's_bonds_changed": {"broken": {"Al–O": 7, "Al–N": 1}, "made": {"Al–O": 6}}, "neighbours_Å": "O 2.11, N 2.13, O 2.33, O 2.40, O 2.48, O 2.70", "guest's_Bader_charge_e": 1.53, "cell's_moment_μB": 0, "lowest_empty_level": {"over_the_film's_valence_edge_eV": 1.69, "share_on_the_guest": 0.29}, "atoms_within_3.6_Å_of_the_guest_xyz": "O -1.85 1.02 0.10; N 0.71 -2.01 0.11; O 1.66 0.11 1.63; O 1.44 1.15 -1.54; O -0.03 2.47 0.24; O -1.64 -0.71 -2.02; Al 1.46 -1.65 1.81; Al 0.28 2.42 -1.52; O -0.24 -1.22 2.69; Al -3.05 -0.18 -0.32; Al 1.88 -2.15 -1.32; N -2.55 -1.87 0.36; Al 1.56 1.58 2.53; Al -1.80 2.74 0.79; Al -1.87 -1.83 2.17; O 0.83 -1.84 -2.75; Al -1.87 -2.44 -1.57; O -0.87 1.96 -2.76; O 3.23 -0.97 -1.14"}}}}, "doubts": ["Some of these results are doubtful; see the notes after them."], "notes_on_the_results": {"doubts": ["At charge 0 in cell 1, in r²SCAN, r²SCAN+rVV10, PBEsol, HSE06 and DD-PBE0, an electron lies in the film, away from the guest.", "At charge 0 in cell 1, the program questions the state or energy in HSE06 and DD-PBE0 (gap_may_close).", "At charge +2 in cell 1, in r²SCAN+rVV10, HSE06 and DD-PBE0, a hole lies in the film, or in a new bond between its anions.", "At charge +2 in cell 1, in r²SCAN, much of the spin lies in the film, away from the guest."]}, "run_times": ["the guest's starting places, by geometry alone, 2 runs: 6 s each on 4 vCPUs (AMD EPYC 9755).", "relaxations with a learned potential, and not DFT, 16 runs (113 atoms): 5 to 25 s each on one shared H100.", "relaxations at each charge, in r²SCAN at the searches' cutoff, in our DFT code, 2 runs (113 atoms): 58 to 67 s each on one H100.", "relaxations at each charge, in r²SCAN at the searches' cutoff, in our DFT code, 6 runs (113 atoms): 35 to 307 s each on 4 vCPUs (AMD EPYC 9755).", "single points in r²SCAN, then r²SCAN+rVV10, then PBEsol, with the search for lower states, in our DFT code, 10 runs (112 to 113 atoms): 37 to 237 s each on 8 vCPUs (AMD EPYC, AMD EPYC 9755).", "single points in HSE06, then DD-PBE0, with the search for lower states, in our DFT code, 2 runs (112 atoms): 12 to 13 s each on one H200.", "relaxations of the film with the guest taken out, in r²SCAN at the searches' cutoff, in our DFT code, 4 runs (112 atoms): 204 to 625 s each on 4 vCPUs (AMD EPYC 9755).", "single points in r²SCAN, with the search for lower states, in our DFT code, 4 runs (112 atoms): 48 to 214 s each on 8 vCPUs (AMD EPYC 9755).", "single points in HSE06, then DD-PBE0, with the search for lower states, in our DFT code, 8 runs (113 atoms): 14 to 39 s each on one H100.", "the free atom in r²SCAN, in our DFT code (1 atoms): 1,729 s on 8 vCPUs (Intel Xeon).", "the free atom in r²SCAN+rVV10, in our DFT code (1 atoms): 663 s on 8 vCPUs (AMD EPYC).", "the free atom in PBEsol, in our DFT code (1 atoms): 1,357 s on 8 vCPUs (Intel Xeon).", "the free atom in HSE06, in our DFT code (1 atoms): 475 s on 8 vCPUs (Intel Xeon).", "the free atom in DD-PBE0, in our DFT code (1 atoms): 345 s on 8 vCPUs (AMD EPYC 9755).", "the guest's own crystal, relaxed in r²SCAN, in our DFT code (2 atoms): 27 s on 8 vCPUs (AMD EPYC).", "the guest's own crystal, relaxed in r²SCAN+rVV10, in our DFT code (2 atoms): 35 s on 8 vCPUs (Intel Xeon).", "the guest's own crystal, relaxed in PBEsol, in our DFT code (2 atoms): 21 s on 8 vCPUs (Intel Xeon)."]}